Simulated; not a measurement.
{"formula": "PtSnSb", "space_group": "P2/m", "property": "plasma frequency and Fermi velocity", "method": {"name": "r²SCAN", "program": "The DFT code and BoltzTraP2 26.3.1", "known_error": "In our tests on 28 metals, its plasma frequencies missed the measured ones by 13% in the median and were mostly too high, most of all in the magnets Fe and FeSn, at 1.7 and 2.6 times the measured."}, "notes": ["BoltzTraP2 interpolated the bands from 1038 irreducible k-points. The sums over the Fermi surface are at 300 K, without spin–orbit coupling. The plasma frequency is Drude's, unscreened. All electrons are taken to have one mean free path λ, which isn't calculated. Correlations that make electrons heavier are left out."], "structure": {"cell": {"a": 5.43, "b": 3.938, "c": 6.654, "beta": 91.63}, "sites": [["Pt", "1a", 0, 0, 0], ["Pt", "1h", 0.5, 0.5, 0.5], ["Sn", "2m", 0.2091, 0, 0.6381], ["Sb", "2n", 0.2947, 0.5, 0.1335]], "relaxed_in": "r²SCAN", "starting_structure": "a calculated one from the Materials Project"}, "values": {"plasma_frequency_eV": 4.84, "rms_fermi_velocity_1e5_m_per_s": 6.83, "resistivity_times_mean_free_path_1e-16_ohm_m2": 15.6, "lowest_plasma_frequency_eV": 4.24, "highest_plasma_frequency_eV": 5.47, "resistivity_times_mean_free_path_along_best_axis_1e-16_ohm_m2": 13.0, "resistivity_times_mean_free_path_along_worst_axis_1e-16_ohm_m2": 18.1}, "ground_state": {"method": "r²SCAN", "program": "dft", "energy_above_hull_meV_per_atom": 22, "magnetic_order": "none"}, "notes_on_the_results": {"notes": ["The plasma frequency is 5.47 eV along b, 4.72 at 11° from a and 4.24 at 11° from the normal to the ab plane, with a root mean square of 4.84. On their own k-mesh, these sums have 0.45 states per eV and atom at the Fermi level.", "The resistivity times λ is 13.0 × 10⁻¹⁶ Ω m² along b, 16.6 at 7° from the normal to the bc plane and 18.1 at 7° from c, with a harmonic mean of 15.6.", "The remaining notes are on the crystal's structure and ground state.", "The crystal lies 22 meV per atom above another structure of this formula, one from Alexandria in space group P2_1/c."]}, "run_times": {"this_property": ["r²SCAN single point with band energies (6 atoms, 300 k-points, bands at 140 k-points): 30 s on 4 vCPUs (Intel Xeon).", "r²SCAN single point with band energies, 4 runs (6 atoms, 300 k-points): from 9 s (bands at 320 k-points) to 18 s (bands at 1,038 k-points) on 16 vCPUs (AMD EPYC), summing to 49 s.", "BoltzTraP2, band interpolation and Boltzmann transport, 3 runs (6 atoms, 5 bands): from 11 s (1,038 irreducible k-points) to 15 s (403 irreducible k-points) on 4 vCPUs, summing to 38 s.", "Together these used 18 vCPU-minutes."]}}